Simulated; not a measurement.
{"formula": "KZn4(BO3)3", "space_group": "P2/c", "property": "relaxed structure and ground state", "method": {"name": "r²SCAN+D4", "program": "dft", "in_general": "The crystal is relaxed with density functional theory in a plane-wave PAW code, using r²SCAN+D4, with spin. That is r²SCAN, a meta-GGA functional, with the D4 correction for dispersion forces. DFT starts from a learned potential's guess (PET-MAD or PET-OMat) where that lies near the starting structure, and from the starting structure too where the guess goes far. A few collinear magnetic orders are tried wherever a moment survives, and the relaxation keeps the starting symmetry unless such an order lowers it. All this is at 0 K, for perfectly ordered crystals, without zero-point energy, spin–orbit coupling or a Hubbard U. D4 adds an attraction between pairs of atoms, whose strength goes by their elements, their numbers of neighbours and their estimated charges, and a term for triples. For many elements the pairs' strength can change abruptly with the number of neighbours, which put steps of up to 40 meV per atom in the energies of their measured crystals as we scaled the cells. Such steps turned up with Be, Na, Mg, K, Ca, Cr, Mn, Fe, Co, Ni, Rb, Sr, Tc, Ru, Pd, In, Sn, Cs, Ba, Eu, Re, Os, Tl and Pb, though seldom with some of them. Smaller ones, of up to about 7 meV per atom, also turned up with some of the other elements, most often Mo and W."}, "notes": ["The dispersion term of r²SCAN+D4 can change abruptly with an atom's number of neighbours. As we scaled measured crystals' cells, this put steps of up to 12 meV per atom in the energies of some with K. We didn't check this crystal or its elements' references for such a step. One could make its cell and energy wrong."], "structure": {"cell": {"a": 6.845, "b": 4.981, "c": 12.406, "beta": 92.16}, "sites": [["K", "2e", 0, 0.2051, 0.25], ["Zn", "4g", 0.2064, 0.3351, 0.5612], ["Zn", "4g", 0.4884, 0.155, 0.1227], ["B", "2f", 0.5, 0.6597, 0.25], ["B", "4g", 0.1879, 0.1547, 0.9489], ["O", "2f", 0.5, 0.3831, 0.25], ["O", "4g", 0.0436, 0.2582, 0.8854], ["O", "4g", 0.2546, 0.1083, 0.4334], ["O", "4g", 0.2749, 0.2969, 0.0342], ["O", "4g", 0.4053, 0.2024, 0.6679]], "relaxed_in": "r²SCAN+D4", "starting_structure": "a measured one from the Crystallography Open Database", "before_relaxation": {"space_group": "P2/c", "cell": {"a": 6.882, "b": 4.994, "c": 12.575, "beta": 92.95}, "sites": [["K", "2e", 0, 0.2044, 0.25], ["Zn", "4g", 0.2083, 0.3351, 0.5602], ["Zn", "4g", 0.4894, 0.1532, 0.1239], ["B", "2f", 0.5, 0.6592, 0.25], ["B", "4g", 0.1901, 0.1554, 0.9513], ["O", "2f", 0.5, 0.3815, 0.25], ["O", "4g", 0.0417, 0.2567, 0.8897], ["O", "4g", 0.2575, 0.1056, 0.4347], ["O", "4g", 0.2755, 0.2961, 0.035], ["O", "4g", 0.4067, 0.204, 0.668]]}}, "values": {"volume_Å3_per_atom": 12.43, "density_g_per_cm3": 3.75, "formation_energy_eV_per_atom": -2.148, "band_gap_eV": 3.44, "least_direct_gap_eV": 3.46, "magnetic_order": "none"}, "measured": ["Measured at an unlisted temperature: a = 6.882 Å, b = 4.994 Å, c = 12.575 Å and β = 92.95° (Chen et al., Solid State Sciences, 2004; COD 1510922). The relaxed volume is 2.1% smaller. In the measured cell, the relaxed fractional coordinates put every atom within 0.06 Å of its measured place."], "notes_on_the_results": {"notes": ["Relaxed KZn₄(BO₃)₃: space group P2/c, 34 atoms in the primitive cell, 12.43 Å³ per atom, 3.75 g/cm³", "Neighbours: K has 12 O at 2.85 to 3.61 Å [2 more O at 4.20 Å]. Zn1 and Zn2 have 4 O at 1.90 to 1.98 Å [ZnO₄ tetrahedron, angles 102 to 121°]. B1 and B2 have 3 O at 1.34 to 1.40 Å. O1 has 1 B at 1.38 Å, 2 Zn at 1.94 Å and 2 K at 3.54 Å. O2 has 1 B at 1.34 Å, 1 Zn at 1.90 Å (B–O–Zn 122°) and 2 K at 2.86 and 3.16 Å. O3 has 1 B at 1.40 Å, 2 Zn at 1.93 and 1.98 Å and 1 K at 2.85 Å. O4 has 1 B at 1.39 Å, 2 Zn at 1.92 and 1.93 Å and 1 K at 3.36 Å. O5 has 1 B at 1.37 Å and 2 Zn at 1.96 and 1.98 Å. The shortest Zn–Zn distance is 3.16 Å, K–B 3.27 Å and K–Zn 3.60 Å.", "Formation energy: −2.148 eV per atom, from bcc K (space group Im-3m), hcp Zn (space group P6_3/mmc), α-rhombohedral B (space group R-3m) and O₂ molecules.", "Magnetism: no moments survive from a start with parallel spins.", "Band gap (r²SCAN+D4): 3.44 eV, indirect, from the zone-boundary point k = (0.5, 0.5, 0) to Γ. The least direct gap is 3.46 eV, at Γ. Here k is in the reciprocal axes of the conventional cell."]}, "run_times": {"this_calculation": ["The learned potential PET-MAD, first guess at the structure, which DFT may not use (34 atoms): 19 s on 4 vCPUs (Intel Xeon).", "r²SCAN+D4 single point, 2 runs (34 atoms): 8 s (24 k-points, spin-polarised) and 10 s (96 k-points) on 16 vCPUs (AMD EPYC).", "r²SCAN+D4 relaxation (34 atoms, 24 k-points, 6 steps): 7 s on 16 vCPUs (AMD EPYC).", "r²SCAN+D4 single point with band energies, 2 runs (34 atoms, 24 k-points): 6 s (bands at 20 k-points) and 13 s (bands at 77 k-points) on 16 vCPUs (AMD EPYC).", "Together these used 13 vCPU-minutes."]}}